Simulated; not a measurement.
{"material": "Sr(001) on YSi(010) (CrB structure)", "family": "metal films on silicides and a germanide", "design": {"metal": "Sr(001)", "substrate": "YSi(010)"}, "interface": "Sr(001) on YSi(010) (CrB structure)", "metal_structure": "fcc", "model": "A clean film on a clean face, at 0 K. It is strained to a common cell with at least six of its atoms to a layer, and never to a smaller one or a multiple of that, even where the two lattices match, so it usually meets the face at many different sites. The work of adhesion is the work to part them, or twice the metal's surface energy if that is less. The contact angle follows from it by the Young–Dupré equation.", "method": "r²SCAN+rVV10 with PAW at 450 eV, in the DFT code. The learned potential PET-MAD searched for the face's reconstruction and the film's placing, and DFT relaxed the lowest that it found, with the ceramic's lower half held and the film's outer layers rigid. There is no dipole correction. Each material's crystal and surface energy, and an insulator's band edges, were calculated once beforehand, and aren't among this design's timed runs.", "check_against_measurements": {"summary": "No measurement of wetting was found for these crystals, so the values are unchecked. On insulating oxides and halides, the same method's changes were 0.73 J/m² off, against 0.84 for predicting none.", "properties": {}}, "caution": "Some of these results are doubtful; see the notes after them.", "work_of_adhesion_J_per_m2": 0.84, "work_to_part_J_per_m2": 1.11, "work_to_part_before_sides_relax_J_per_m2": 1.22, "work_to_part_by_PET_MAD_J_per_m2": 1.03, "contact_angle_degrees": 0, "metal_surface_energy_J_per_m2": 0.42, "ceramic_surface_energy_mean_of_both_faces_J_per_m2": 1.23, "first_layer_above_highest_ceramic_atom_angstrom": 2.67, "first_layer_to_nearest_ceramic_atom": {"Sr–Y": {"least_angstrom": 3.67, "mean_angstrom": 3.8}, "Sr–Si": {"least_angstrom": 3.37, "mean_angstrom": 3.38}}, "in_the_top_angstrom_of_a_cell_of_the_bare_face": "1 Y and 1 Si", "area_angstrom2": 147.5, "film_principal_strains": [0.0054, -0.0033], "angle_as_laid_between_film_shortest_in_plane_bond_and_face_shortest_repeat_degrees": 0.0, "k_mesh": [6, 1, 1], "crystals": ["YSi is indexed in Cmcm, with a = 4.275 Å, b = 10.536 Å, c = 3.833 Å, as DFT relaxed it. It started from the Materials Project's entry mp-9972, which PET-MAD relaxed first."], "structure_relaxed_by_PET_MAD": {"cell_angstrom": [[-4.275, 0.0, 0.0], [0.0, -34.498, 0.0], [0.0, 0.0, 31.09]], "elements": ["Y", "Y", "Y", "Y", "Y", "Y", "Y", "Y", "Y", "Si", "Si", "Si", "Si", "Si", "Si", "Si", "Si", "Si", "Si", "Si", "Si", "Si", "Si", "Si", "Si", "Si", "Si", "Y", "Y", "Y", "Y", "Y", "Y", "Y", "Y", "Y", "Y", "Y", "Y", "Y", "Y", "Y", "Y", "Y", "Y", "Si", "Si", "Si", "Si", "Si", "Si", "Si", "Si", "Si", "Si", "Si", "Si", "Si", "Si", "Si", "Si", "Si", "Si", "Y", "Y", "Y", "Y", "Y", "Y", "Y", "Y", "Y", "Sr", "Sr", "Sr", "Sr", "Sr", "Sr", "Sr", "Sr", "Sr", "Sr", "Sr", "Sr", "Sr", "Sr", "Sr", "Sr", "Sr", "Sr", "Sr", "Sr", "Sr", "Sr", "Sr", "Sr", "Sr", "Sr", "Sr", "Sr", "Sr", "Sr", "Sr", "Sr"], "positions_angstrom": [[-0.0, -27.79, 5.5], [-0.0, -23.957, 5.5], [-0.0, -20.124, 5.5], [-0.0, -16.291, 5.5], [-0.0, -12.458, 5.5], [-0.0, -8.625, 5.5], [-0.0, -4.792, 5.5], [-0.0, -0.958, 5.5], [-0.0, -31.623, 5.5], [-2.138, -29.707, 6.094], [-2.138, -25.874, 6.094], [-2.138, -22.04, 6.094], [-2.138, -18.207, 6.094], [-2.138, -14.374, 6.094], [-2.138, -10.541, 6.094], [-2.138, -6.708, 6.094], [-2.138, -2.875, 6.094], [-2.138, -33.54, 6.094], [-2.138, -27.79, 7.699], [-2.138, -23.957, 7.699], [-2.138, -20.124, 7.699], [-2.138, -16.29, 7.699], [-2.138, -12.457, 7.699], [-2.138, -8.624, 7.699], [-2.138, -4.791, 7.699], [-2.138, -0.958, 7.699], [-2.138, -31.623, 7.699], [0.0, -29.707, 8.384], [0.0, -25.874, 8.384], [0.0, -22.04, 8.384], [0.0, -18.207, 8.384], [0.0, -14.374, 8.384], [0.0, -10.541, 8.384], [0.0, -6.708, 8.384], [0.0, -2.875, 8.384], [0.0, -33.54, 8.384], [-2.139, -27.831, 10.722], [-2.139, -23.974, 10.724], [-2.139, -20.113, 10.724], [-2.139, -16.257, 10.722], [-2.14, -12.419, 10.715], [-2.14, -8.61, 10.685], [-2.139, -4.796, 10.659], [-2.14, -0.98, 10.683], [-2.139, -31.669, 10.715], [-4.278, -29.76, 11.428], [-4.278, -25.906, 11.429], [-4.278, -22.042, 11.43], [-4.278, -18.18, 11.43], [-4.278, -14.326, 11.428], [-4.278, -10.501, 11.41], [-4.278, -6.704, 11.349], [-4.278, -2.885, 11.348], [-4.278, -33.585, 11.41], [-0.002, -27.847, 13.007], [-0.002, -23.98, 13.007], [-0.002, -20.108, 13.007], [-0.002, -16.241, 13.006], [-0.003, -12.385, 13.004], [-0.003, -8.553, 12.967], [-0.001, -4.796, 12.885], [-0.003, -1.038, 12.968], [-0.002, -31.703, 13.006], [-2.139, -29.793, 13.685], [-2.139, -25.921, 13.689], [-2.139, -22.044, 13.688], [-2.139, -18.166, 13.689], [-2.14, -14.294, 13.685], [-2.14, -10.43, 13.668], [-2.139, -6.633, 13.587], [-2.14, -2.958, 13.584], [-2.14, -33.658, 13.669], [-4.276, -36.094, 16.275], [-4.28, -32.047, 16.348], [-4.279, -28.038, 16.356], [-4.279, -24.038, 16.359], [-4.279, -20.05, 16.359], [-4.279, -16.048, 16.358], [-4.282, -12.037, 16.352], [-4.278, -42.483, 16.284], [-2.146, -39.299, 18.667], [-2.137, -34.748, 19.51], [-2.139, -30.458, 19.53], [-2.142, -26.238, 19.524], [-2.141, -22.038, 19.526], [-2.14, -17.842, 19.526], [-2.137, -13.624, 19.533], [-2.131, -9.336, 19.514], [-4.276, -37.136, 22.557], [-4.276, -32.824, 22.557], [-4.276, -28.512, 22.557], [-4.276, -24.2, 22.557], [-4.276, -19.888, 22.557], [-4.276, -15.575, 22.557], [-4.276, -11.263, 22.557], [-4.276, -41.449, 22.557], [-2.138, -39.293, 25.59], [-2.138, -34.98, 25.59], [-2.138, -30.668, 25.59], [-2.138, -26.356, 25.59], [-2.138, -22.044, 25.59], [-2.138, -17.731, 25.59], [-2.138, -13.419, 25.59], [-2.138, -9.107, 25.59]]}, "structure_relaxed_by_DFT": {"cell_angstrom": [[-4.275, 0.0, 0.0], [0.0, -34.498, 0.0], [0.0, 0.0, 31.09]], "elements": ["Y", "Y", "Y", "Y", "Y", "Y", "Y", "Y", "Y", "Si", "Si", "Si", "Si", "Si", "Si", "Si", "Si", "Si", "Si", "Si", "Si", "Si", "Si", "Si", "Si", "Si", "Si", "Y", "Y", "Y", "Y", "Y", "Y", "Y", "Y", "Y", "Y", "Y", "Y", "Y", "Y", "Y", "Y", "Y", "Y", "Si", "Si", "Si", "Si", "Si", "Si", "Si", "Si", "Si", "Si", "Si", "Si", "Si", "Si", "Si", "Si", "Si", "Si", "Y", "Y", "Y", "Y", "Y", "Y", "Y", "Y", "Y", "Sr", "Sr", "Sr", "Sr", "Sr", "Sr", "Sr", "Sr", "Sr", "Sr", "Sr", "Sr", "Sr", "Sr", "Sr", "Sr", "Sr", "Sr", "Sr", "Sr", "Sr", "Sr", "Sr", "Sr", "Sr", "Sr", "Sr", "Sr", "Sr", "Sr", "Sr", "Sr"], "positions_angstrom": [[-0.0, -27.79, 5.5], [-0.0, -23.957, 5.5], [-0.0, -20.124, 5.5], [-0.0, -16.291, 5.5], [-0.0, -12.458, 5.5], [-0.0, -8.625, 5.5], [-0.0, -4.792, 5.5], [-0.0, -0.958, 5.5], [-0.0, -31.623, 5.5], [-2.138, -29.707, 6.094], [-2.138, -25.874, 6.094], [-2.138, -22.04, 6.094], [-2.138, -18.207, 6.094], [-2.138, -14.374, 6.094], [-2.138, -10.541, 6.094], [-2.138, -6.708, 6.094], [-2.138, -2.875, 6.094], [-2.138, -33.54, 6.094], [-2.138, -27.79, 7.699], [-2.138, -23.957, 7.699], [-2.138, -20.124, 7.699], [-2.138, -16.29, 7.699], [-2.138, -12.457, 7.699], [-2.138, -8.624, 7.699], [-2.138, -4.791, 7.699], [-2.138, -0.958, 7.699], [-2.138, -31.623, 7.699], [0.0, -29.707, 8.384], [0.0, -25.874, 8.384], [0.0, -22.04, 8.384], [0.0, -18.207, 8.384], [0.0, -14.374, 8.384], [0.0, -10.541, 8.384], [0.0, -6.708, 8.384], [0.0, -2.875, 8.384], [0.0, -33.54, 8.384], [-2.138, -27.829, 10.727], [-2.138, -23.972, 10.728], [-2.138, -20.111, 10.728], [-2.138, -16.254, 10.727], [-2.139, -12.417, 10.721], [-2.139, -8.606, 10.689], [-2.139, -4.793, 10.666], [-2.139, -0.98, 10.689], [-2.138, -31.667, 10.721], [-4.276, -29.758, 11.419], [-4.276, -25.905, 11.42], [-4.276, -22.041, 11.42], [-4.276, -18.177, 11.42], [-4.276, -14.325, 11.419], [-4.277, -10.501, 11.396], [-4.277, -6.7, 11.333], [-4.277, -2.885, 11.334], [-4.277, -33.582, 11.396], [-0.001, -27.847, 13.008], [-0.001, -23.978, 13.008], [-0.001, -20.105, 13.008], [-0.001, -16.237, 13.007], [-0.001, -12.378, 13.005], [-0.002, -8.549, 12.962], [-0.001, -4.794, 12.891], [-0.002, -1.037, 12.963], [-0.001, -31.705, 13.006], [-2.138, -29.793, 13.678], [-2.138, -25.919, 13.682], [-2.138, -22.042, 13.682], [-2.138, -18.164, 13.682], [-2.139, -14.29, 13.678], [-2.139, -10.426, 13.656], [-2.139, -6.639, 13.56], [-2.139, -2.948, 13.561], [-2.139, -33.658, 13.656], [-4.276, -36.241, 16.294], [-4.278, -32.126, 16.368], [-4.277, -28.077, 16.373], [-4.277, -24.05, 16.373], [-4.277, -20.034, 16.373], [-4.277, -16.005, 16.374], [-4.278, -11.952, 16.371], [-4.277, -42.329, 16.298], [-2.141, -39.291, 18.967], [-2.138, -34.762, 19.462], [-2.139, -30.47, 19.49], [-2.14, -26.246, 19.489], [-2.139, -22.041, 19.49], [-2.14, -17.837, 19.49], [-2.139, -13.614, 19.492], [-2.135, -9.322, 19.463], [-4.276, -37.136, 22.49], [-4.276, -32.824, 22.49], [-4.276, -28.512, 22.49], [-4.276, -24.199, 22.49], [-4.276, -19.887, 22.49], [-4.276, -15.575, 22.49], [-4.276, -11.262, 22.49], [-4.276, -41.448, 22.49], [-2.139, -39.292, 25.522], [-2.139, -34.98, 25.522], [-2.139, -30.668, 25.522], [-2.139, -26.355, 25.522], [-2.139, -22.043, 25.522], [-2.139, -17.731, 25.522], [-2.139, -13.419, 25.522], [-2.139, -9.106, 25.522]]}, "work_of_adhesion_is_capped": "The calculated work to part is larger than the metal's own work of cohesion, so the work of adhesion is the latter. The work to part is the interface's, and a margin of under about 0.1 J/m² doesn't settle which would break first.", "notes_on_the_results": {"warnings": ["The first layer's atoms have moved sideways against one another by 0.6 Å in rms, so that layer has turned or rearranged under the rest of the film, and the results are for that structure. In PET-MAD this placing takes 1.03 J/m² to part, against a median of 1.03 for all 16."]}, "run_times": ["search of a film's placings with PET-MAD (104 atoms): 64 s on 16 vCPUs (Intel Xeon).", "r²SCAN+rVV10 relaxation of a slab, 5 runs (32 to 104 atoms): 56 to 586 s each on 16 vCPUs (AMD EPYC, Intel Xeon)."]}